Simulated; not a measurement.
{"formula": "KZrSnF7", "space_group": "Pmna", "property": "effective masses", "method": {"name": "r²SCAN without spin–orbit coupling or phonons, as the bare bands' conductivity masses, averaged over each edge's carriers at 300 K", "program": "The DFT code and BoltzTraP2 26.3.1"}, "notes": ["A carrier's mass is the harmonic mean over directions.", "The distance to the next band is the least at one k-point, among the states within 0.1 eV of the edge.", "A density-of-states mass gives the effective density of states at 300 K, and can lie under the conductivity mass where a band isn't parabolic.", "Values are capped at 50 mₑ. A heavier mass is only rough, and the interpolation's noise can make it far too light.", "Coordinates of k are in the reciprocal axes of the conventional cell.", "The remaining notes are on the crystal's structure and ground state.", "The gap of a halide in r²SCAN is typically 25 to 35% too narrow, by our tests."], "caution": "Some of these results are doubtful; see the notes after them.", "structure": {"cell": {"a": 8.356, "b": 5.949, "c": 12.428}, "sites": [["K", "4g", 0.25, 0.2875, 0.25], ["Zr", "4h", 0, 0.2493, 0.5851], ["Sn", "4h", 0, 0.2601, 0.9078], ["F", "4e", 0.3559, 0, 0], ["F", "4h", 0, -0.0019, 0.6933], ["F", "4h", 0, 0.3729, 0.4275], ["F", "4h", 0, 0.3828, 0.0836], ["F", "4h", 0, 0.403, 0.7413], ["F", "8i", 0.2343, 0.346, 0.6087]], "relaxed_in": "r²SCAN", "starting_structure": "a measured one from the Crystallography Open Database"}, "values": {"electron_mass_mₑ": 12, "electron_masses_by_direction_mₑ": {"along b": 4.5, "along a": "over 50", "along c": "over 50"}, "electron_density_of_states_mass_mₑ": 12, "effective_density_of_conduction_states_at_300_K_per_cm3": 1e+21, "conduction_bottom_at": "near k = (0.33, 0.5, 0)", "distance_to_the_next_conduction_band_eV": 0.0, "hole_mass_mₑ": 5.1, "hole_masses_by_direction_mₑ": {"along b": 3.1, "along c": 6.4, "along a": 9.9}, "hole_density_of_states_mass_mₑ": 4.4, "effective_density_of_valence_states_at_300_K_per_cm3": 2.3e+20, "valence_top_at": "Γ", "distance_to_the_next_valence_band_eV": 0.0}, "ground_state": {"method": "r²SCAN", "program": "dft", "energy_above_hull_meV_per_atom": 0, "magnetic_order": "none"}, "notes_on_the_results": {"notes": ["Electrons, whose edge lies at a point near k = (0.33, 0.5, 0): 4.52 mₑ along b, 76 along a and 83 along c, with a harmonic mean of 12.2. Their density-of-states mass, with all bands and valleys, is 11.7 mₑ. At the edge's own wavevector, the next band lies 0.02 eV higher. Among the states within 0.1 eV of the edge, that vertical distance falls to zero."], "on_the_method": {"known_error": "We have no test on bands as narrow as its electrons' and holes', whose masses depend strongly on the functional, and whose real carriers often hop as small polarons."}}, "run_times": {"this_property": ["r²SCAN single point with band energies, 5 runs (40 atoms, 16 k-points): from 14 s (bands at 21 k-points) to 84 s (bands at 320 k-points) on 16 vCPUs (AMD EPYC), summing to 4.0 min.", "r²SCAN single point with band energies (40 atoms, 16 k-points, bands at 1 k-point): 29 s on 4 vCPUs (AMD EPYC).", "BoltzTraP2, band interpolation and Boltzmann transport (40 atoms, 10 bands, 150 irreducible k-points): 4 s on 4 vCPUs (AMD EPYC).", "Together these used 66 vCPU-minutes."]}}